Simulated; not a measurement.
{"material": "amorphous Si₂N₂O", "defect": "Ru in place of Si", "method": "These results are calculated by density functional theory, in the hybrid HSE06 unless a key names another functional. The film is modelled by 6 periodic cells, with no surface, which were chosen from 32 for a low energy, a wide gap and few dangling bonds. First the learned potential PET-MAD-S 1.6 quenched 1 from the melt at about 60 K/ps, with springs to keep hot anions from pairing; learned NEP potentials quenched 5 from the melt at about 4 K/ps and a chosen density, with springs against gas molecules, and the learned PET-MAD-S 1.6 annealed those. r²SCAN then aged each by keeping whichever of over 100 local disturbances lowered it, and r²SCAN+rVV10 relaxed it to zero stress. Plain r²SCAN then relaxed its atoms once more. Each site is a random Si atom of a cell. The film only relaxes about the defect, and isn't melted or annealed with it, so an impurity that was there during growth may be bonded otherwise. Our plane-wave PAW DFT code relaxed each charge at fixed volume and spin, first in r²SCAN (500 eV) from distorted starts and from the neighbouring charges' structures, and then in HSE06 (450 eV) from the best of those, at the k-point (¼, ¼, ¼), with Γ too for the band edges. Spin–orbit coupling and zero-point motion are left out. Charged cells have Kumagai and Oba's correction, and vertical levels that of Gake et al., both in our own code, with the film's dielectric constants from perturbation theory in r²SCAN, at Γ in one to three of its cells.", "known_error": "In our tests, mostly on vacancies, H and main-group guests in oxides and nitrides, a site's thermodynamic level in HSE06 moved by 0.05 eV in VASP at the same structures (root mean square), by 0.2 in a cell four times as large, and by 0.2 with 60% more starts, which moved a mean of six sites by 0.1. Most hardly moved, and a few by 1 eV or more. Those starts moved HSE06's vertical levels by 0.4 eV, and formation energies in both HSE06 and r²SCAN by 0.2, apart from two sites in Si₃N₄. Where we compared them, HSE06's gaps of such cells lay from about 1.5 eV under measured ones (SiO₂ and AlN) to about 1 over (Nb₂O₅), so whether a level near an edge is in a real film's gap isn't settled.", "check_against_measurements": "We found no measured level of an identified defect in an amorphous nitride. In HSE06, eleven vertical levels in amorphous oxides were 0.9 eV from measured absorption, photoemission and detrapping energies (root mean square), which misses our bar of 0.6, though an absorption also has the attraction that these leave out. The error in a change was 1.2 eV, against 2.1 for predicting none. HSE06's thermodynamic levels in two silicate glasses failed against redox potentials in melts: under 80% of pairs were in order, and changes were worse than predicting none. A melt compensates each charge and these cells don't, and the errors follow the defect's charge, by about 1 eV for each unit.", "definitions": "A level is the Fermi level at which two relaxed charges are equal in energy, whatever barrier lies between them. A vertical level keeps the atoms of its first charge, and has no attraction between electron and hole. Each method's edges are its own highest filled and lowest empty levels of the same cell with nothing added. They can be tail states, and they and the film's own traps can lie on the miscoordinated atoms that a fast quench leaves. U is the level at which a charge gains an electron less that at which it loses one. It is given only at sites where every carrier is on or beside the defect, and the spin on the Ru changes in both steps with no bond between anions made or broken, so its mean needn't be the difference of the mean levels. A carrier counts as spread if under about half of it lies in a sphere of 15 atoms' volume. So small a cell can't hold a shallow, hydrogen-like state. A state with no unpaired electron is spin-restricted. Each method has its own state of each charge, which is the lowest that it found, except that one with a spread carrier has to be 0.7 eV lower to count, and one with a carrier trapped elsewhere 0.5 eV. Charges that weren't tried can be lower, as the film itself can trap further carriers. A bond is any contact within 0.45 Å of the covalent radii's sum that no third atom bridges at over 80°. Formation energies have the Fermi level at the method's own valence edge, and exchange atoms with hcp Ru and Si. They leave out what the glass itself gained, where undoing the defect shows a gain. If the Ru held all the change, its formal valence would be the charge plus 4. An atom's spin or share is that in its Voronoi cell.", "charges_tried": ["+2", "+1", "0", "−1", "−2"], "site": "4 of 6", "place_angstrom": [8.49, 4.71, 10.17], "bonds_of_the_Si_that_was_there_in_r2scan": "O at 1.62, O at 1.63, N at 1.74, N at 1.76 Å", "the_host_cells_atoms_by_number_of_bonds_in_r2scan": {"N": {"2": 1, "3": 42, "4": 1}, "O": {"2": 21, "3": 1}, "Si": {"4": 43, "5": 1}}, "structure_before_relaxing_made_from_the_r2scan_host": {"lattice_angstrom": [[10.914, -0.054, 0.13], [-0.053, 10.966, 0.241], [0.13, 0.241, 10.804]], "positions_angstrom": {"N1": [7.07, 7.89, 7.65], "N2": [8.35, 8.56, 3.06], "N3": [9.15, 5.31, 3.82], "N4": [4.66, 2.95, 1.29], "N5": [0.16, 7.31, 9.92], "N6": [0.18, 7.77, 3.77], "N7": [9.4, 1.36, 2.13], "N8": [4.72, 7.59, 9.45], "N9": [7.15, 4.11, 5.3], "N10": [1.96, 6.48, 0.44], "N11": [10.13, 6.5, 1.86], "N12": [2.48, 6.41, 8.42], "N13": [0.32, 10.53, 9.38], "N14": [7.04, 9.57, 5.29], "N15": [10.69, 0.41, 7.08], "N16": [4.58, 2.88, 9.33], "N17": [0.65, 8.8, 1.21], "N18": [1.11, 5.06, 3.79], "N19": [4.57, 0.67, 7.57], "N20": [6.7, 1.43, 5.86], "N21": [6.26, 9.37, 9.93], "N22": [10.74, 10.15, 3.73], "N23": [9.74, 8.45, 8.15], "N24": [2.72, 9.41, 2.91], "N25": [6.81, 4.29, 10.28], "N26": [9.08, 0.67, 4.9], "N27": [0.22, 2.04, 4.36], "N28": [8.83, 8.58, 10.92], "N29": [4.14, 2.86, 6.56], "N30": [2.09, 1.67, 8.58], "N31": [4.63, 4.91, 4.65], "N32": [6.81, 4.12, 2.55], "N33": [9.22, 5.74, 6.67], "N34": [9.28, 2.9, 6.58], "N35": [4.42, 7.42, 1.33], "N36": [1.86, 0.17, 0.3], "N37": [9.03, 4.03, 0.93], "N38": [4.16, 11.0, 5.42], "N39": [3.83, 0.69, 2.48], "N40": [4.1, 5.25, 10.42], "N41": [7.07, 0.14, 3.15], "N42": [5.15, 9.08, 3.41], "N43": [2.75, 3.19, 3.56], "N44": [4.99, 5.14, 7.8], "O45": [4.12, 9.87, 0.55], "O46": [9.26, 8.27, 5.68], "O47": [2.71, 5.19, 6.16], "O48": [7.08, 1.91, 0.96], "O49": [8.5, 10.62, 9.13], "O50": [2.2, 10.32, 7.25], "O51": [0.53, 4.55, 7.42], "O52": [0.39, 3.21, 2.02], "O53": [0.66, 7.03, 6.59], "O54": [3.16, 6.91, 3.8], "O55": [2.4, 3.08, 10.89], "O56": [7.64, 10.5, 0.95], "O57": [7.62, 6.35, 1.67], "O58": [9.33, 3.99, 8.99], "O59": [6.92, 3.19, 7.84], "O60": [5.27, 2.46, 3.88], "O61": [7.24, 6.82, 5.12], "O62": [8.61, 6.26, 9.69], "O63": [4.64, 9.01, 7.33], "O64": [10.91, 2.27, 10.65], "O65": [2.31, 8.95, 9.78], "O66": [3.49, 5.1, 2.18], "Si67": [10.14, 1.57, 5.9], "Si68": [4.92, 8.69, 10.79], "Si69": [10.18, 0.81, 3.57], "Si70": [3.12, 10.66, 1.51], "Si71": [9.83, 4.28, 7.47], "Si72": [10.1, 2.67, 1.21], "Si73": [4.06, 10.4, 3.85], "Si74": [4.24, 4.56, 6.29], "Si75": [7.34, 8.14, 6.09], "Si76": [5.95, 3.99, 4.05], "Si77": [0.45, 7.12, 0.78], "Si78": [3.76, 2.05, 8.1], "Si79": [3.02, 5.13, 3.75], "Si80": [7.46, 0.29, 4.84], "Si81": [9.49, 7.61, 9.65], "Si82": [1.08, 3.31, 3.5], "Si83": [1.27, 9.93, 10.63], "Si84": [4.96, 1.43, 6.0], "Si85": [6.85, 9.4, 3.58], "Si86": [3.91, 3.59, 10.72], "Si87": [3.82, 10.33, 7.02], "Si88": [7.53, 2.85, 6.39], "Si89": [4.01, 2.37, 2.79], "Si90": [1.83, 7.37, 9.63], "Si91": [4.12, 6.09, 8.93], "Si92": [8.19, 5.49, 5.26], "Si93": [9.91, 10.19, 8.44], "Si94": [7.82, 0.76, 1.75], "Si95": [9.74, 8.76, 4.12], "Si96": [0.96, 9.08, 2.88], "Si97": [5.79, 8.5, 8.45], "Si98": [8.3, 4.97, 2.28], "Si99": [8.69, 7.56, 1.66], "Si100": [5.88, 3.93, 8.82], "Si101": [3.5, 6.02, 0.91], "Si102": [1.57, 5.78, 7.13], "Si103": [6.31, 3.32, 1.07], "Si104": [1.55, 1.88, 10.25], "Si105": [3.93, 7.98, 2.88], "Si106": [10.0, 7.32, 6.88], "Si107": [7.79, 9.88, 10.4], "Si108": [1.26, 0.34, 7.84], "Si109": [10.73, 6.05, 3.49], "Ru110": [8.49, 4.71, 10.17]}}, "gap_in_hse06_ev": 4.78, "gap_in_r2scan_ev": 3.81, "levels": [{"charges": "+2/+1", "above_valence_edge_in_hse06_ev": -0.59, "below_conduction_edge_in_hse06_ev": 5.37, "above_valence_edge_in_r2scan_ev": -0.72, "notes_on_hse06": ["Here it lies below the valence edge, so charge +2 is at best metastable."]}, {"charges": "+1/0", "above_valence_edge_in_hse06_ev": 0.96, "below_conduction_edge_in_hse06_ev": 3.82, "above_valence_edge_in_r2scan_ev": 0.62}, {"charges": "0/−1", "above_valence_edge_in_hse06_ev": 2.2, "below_conduction_edge_in_hse06_ev": 2.57, "above_valence_edge_in_r2scan_ev": 1.75}, {"charges": "−1/−2", "above_valence_edge_in_hse06_ev": 3.71, "below_conduction_edge_in_hse06_ev": 1.07, "above_valence_edge_in_r2scan_ev": 3.21}], "vertical_levels": [{"from_charge": "+2", "to_charge": "+1", "above_valence_edge_in_hse06_ev": 0.13, "below_conduction_edge_in_hse06_ev": 4.65}, {"from_charge": "+1", "to_charge": "0", "above_valence_edge_in_hse06_ev": 1.68, "below_conduction_edge_in_hse06_ev": 3.1}, {"from_charge": "0", "to_charge": "+1", "above_valence_edge_in_hse06_ev": 0.27, "below_conduction_edge_in_hse06_ev": 4.51}, {"from_charge": "0", "to_charge": "−1", "above_valence_edge_in_hse06_ev": 3.38, "below_conduction_edge_in_hse06_ev": 1.4}, {"from_charge": "−1", "to_charge": "0", "above_valence_edge_in_hse06_ev": 1.29, "below_conduction_edge_in_hse06_ev": 3.49}, {"from_charge": "−1", "to_charge": "−2", "above_valence_edge_in_hse06_ev": 4.52, "below_conduction_edge_in_hse06_ev": 0.26}, {"from_charge": "−2", "to_charge": "−1", "above_valence_edge_in_hse06_ev": 2.91, "below_conduction_edge_in_hse06_ev": 1.87}], "u_by_charge_in_hse06_ev": {"+1": 1.55, "0": 1.24, "−1": 1.51}, "states_in_hse06": [{"charge": "+2", "unpaired_electrons": 2, "carriers": "on or beside the defect", "formation_energy_in_r2scan_ev": 7.15, "correction_included_in_hse06_ev": 1.32, "bonds_of_the_added_Ru": "O at 1.80, O at 1.83, N at 1.83, N at 1.84, O at 2.36 Å", "atoms_with_most_spin": [{"atom": "Ru110", "spin": 1.05}, {"atom": "N25", "spin": 0.3, "from_the_added_atom_angstrom": 1.8, "bonds": "Ru at 1.83, Si at 1.88, Si at 1.89 Å"}, {"atom": "O58", "spin": 0.23, "from_the_added_atom_angstrom": 1.8, "bonds": "Si at 1.67, Ru at 1.83 Å"}, {"atom": "O62", "spin": 0.13, "from_the_added_atom_angstrom": 1.8, "bonds": "Si at 1.66, Ru at 1.80 Å"}], "other_minima": [{"uncorrected_energy_over_this_in_hse06_ev": 0.13, "unpaired_electrons": 0}], "unpaired_electrons_tried_in_either_method": [0, 2], "starts": {"HSE06": 2, "r²SCAN": 15}, "largest_force_ev_per_angstrom": 0.02, "relaxed_positions_of_atoms_that_moved_over_0.15_angstrom": {"N23": [9.83, 8.55, 8.07], "O57": [7.75, 6.17, 1.34], "O62": [8.56, 6.47, 9.35], "Si81": [9.56, 7.77, 9.56], "Ru110": [8.44, 4.98, 10.36]}}, {"charge": "+1", "unpaired_electrons": 1, "carriers": "on or beside the defect", "lowest_of_the_charges_tried_at_fermi_levels": "below 0.96 eV", "formation_energy_in_r2scan_ev": 6.42, "correction_included_in_hse06_ev": 0.4, "bonds_of_the_added_Ru": "N at 1.82, O at 1.84, N at 1.87, O at 1.88, O at 2.33 Å", "atoms_with_most_spin": [{"atom": "Ru110", "spin": 0.56}, {"atom": "N25", "spin": 0.21, "from_the_added_atom_angstrom": 1.8, "bonds": "Ru at 1.82, Si at 1.85, Si at 1.85 Å"}, {"atom": "O58", "spin": 0.11, "from_the_added_atom_angstrom": 1.9, "bonds": "Si at 1.64, Ru at 1.88 Å"}], "other_minima": [{"uncorrected_energy_over_this_in_hse06_ev": 0.39, "unpaired_electrons": 3}], "unpaired_electrons_tried_in_either_method": [1, 3], "starts": {"HSE06": 2, "r²SCAN": 17}, "largest_force_ev_per_angstrom": 0.014, "relaxed_positions_of_atoms_that_moved_over_0.15_angstrom": {"N5": [0.24, 7.47, 9.9], "N23": [9.81, 8.56, 8.06], "N37": [9.07, 3.93, 1.05], "O57": [7.76, 6.15, 1.35], "O62": [8.86, 6.36, 9.27], "Si81": [9.6, 7.77, 9.56], "Ru110": [8.39, 4.97, 10.38]}}, {"charge": "0", "unpaired_electrons": 0, "carriers": "on or beside the defect", "lowest_of_the_charges_tried_at_fermi_levels": "above 0.96 eV and below 2.20 eV", "formation_energy_in_r2scan_ev": 7.04, "bonds_of_the_added_Ru": "O at 1.85, N at 1.89, N at 1.90, O at 1.93, O at 2.39 Å", "other_minima": [{"uncorrected_energy_over_this_in_hse06_ev": 0.1, "unpaired_electrons": 2}, {"uncorrected_energy_over_this_in_hse06_ev": 0.34, "unpaired_electrons": 2}, {"uncorrected_energy_over_this_in_hse06_ev": 0.58, "unpaired_electrons": 4}], "unpaired_electrons_tried_in_either_method": [0, 2, 4], "starts": {"HSE06": 4, "r²SCAN": 20}, "largest_force_ev_per_angstrom": 0.021, "relaxed_positions_of_atoms_that_moved_over_0.15_angstrom": {"N5": [0.25, 7.52, 9.9], "N23": [9.8, 8.58, 8.06], "N25": [6.66, 4.32, 10.34], "N37": [9.1, 3.93, 1.08], "O52": [0.48, 3.07, 2.01], "O57": [7.74, 6.18, 1.4], "O62": [8.89, 6.38, 9.25], "Si81": [9.6, 7.78, 9.56], "Ru110": [8.44, 4.99, 10.38]}}, {"charge": "−1", "unpaired_electrons": 1, "carriers": "on or beside the defect", "lowest_of_the_charges_tried_at_fermi_levels": "above 2.20 eV and below 3.71 eV", "formation_energy_in_r2scan_ev": 8.79, "correction_included_in_hse06_ev": 0.09, "bonds_of_the_added_Ru": "O at 1.91, N at 1.97, N at 2.01, O at 2.14, O at 2.46 Å", "atoms_with_most_spin": [{"atom": "Ru110", "spin": 0.78}], "other_minima": [{"uncorrected_energy_over_this_in_hse06_ev": 0.35, "unpaired_electrons": 3}, {"uncorrected_energy_over_this_in_hse06_ev": 0.92, "unpaired_electrons": 5}], "unpaired_electrons_tried_in_either_method": [1, 3, 5], "starts": {"HSE06": 3, "r²SCAN": 18}, "largest_force_ev_per_angstrom": 0.019, "relaxed_positions_of_atoms_that_moved_over_0.15_angstrom": {"N5": [0.33, 7.73, 9.95], "N15": [10.74, 0.58, 7.13], "N23": [9.77, 8.77, 8.08], "N33": [9.16, 5.65, 6.56], "N37": [9.04, 3.89, 1.07], "O46": [9.18, 8.15, 5.72], "O49": [8.53, 10.78, 9.23], "O53": [0.5, 7.02, 6.79], "O57": [7.76, 6.21, 1.39], "O62": [9.31, 6.53, 8.84], "O65": [2.48, 9.09, 9.83], "Si77": [0.53, 7.27, 0.8], "Si81": [9.7, 7.93, 9.55], "Si90": [1.97, 7.52, 9.64], "Si93": [9.93, 10.41, 8.46], "Si106": [9.79, 7.2, 7.18], "Ru110": [8.53, 5.11, 10.23]}}, {"charge": "−2", "unpaired_electrons": 0, "carriers": "on or beside the defect", "lowest_of_the_charges_tried_at_fermi_levels": "above 3.71 eV", "formation_energy_in_r2scan_ev": 12.0, "correction_included_in_hse06_ev": 0.73, "bonds_of_the_added_Ru": "O at 1.96, N at 2.07, N at 2.08, O at 2.23, O at 2.41 Å", "other_minima": [{"uncorrected_energy_over_this_in_hse06_ev": 0.05, "unpaired_electrons": 2}, {"uncorrected_energy_over_this_in_hse06_ev": 0.3, "unpaired_electrons": 4}], "unpaired_electrons_tried_in_either_method": [0, 2, 4], "starts": {"HSE06": 3, "r²SCAN": 16}, "largest_force_ev_per_angstrom": 0.015, "relaxed_positions_of_atoms_that_moved_over_0.15_angstrom": {"N5": [0.3, 7.71, 9.95], "N7": [9.43, 1.2, 2.13], "N15": [10.73, 0.6, 7.14], "N23": [9.77, 8.79, 8.07], "N33": [9.19, 5.65, 6.51], "N37": [9.06, 3.84, 1.17], "O46": [9.18, 8.15, 5.71], "O49": [8.53, 10.8, 9.25], "O52": [0.5, 2.96, 2.01], "O53": [0.52, 7.05, 6.76], "O57": [7.74, 6.21, 1.42], "O62": [9.33, 6.56, 8.71], "O65": [2.46, 9.09, 9.82], "Si77": [0.52, 7.28, 0.79], "Si81": [9.67, 7.91, 9.53], "Si90": [1.94, 7.52, 9.63], "Si93": [9.92, 10.42, 8.47], "Si106": [9.8, 7.21, 7.16], "Ru110": [8.6, 5.18, 10.32]}}]}